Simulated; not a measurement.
{"material": "amorphous Dy₀.₈Al₀.₂O₁.₅ on monolayer MoS₂", "family": "amorphous insulators on monolayer channels", "design": {"channel": "MoS2", "host": "Dy", "guest": "Al", "share": 0.2, "nitrogen": 0}, "what": "one cell of amorphous Dy₀.₈Al₀.₂O₁.₅", "formula": "Al8Dy32O60", "method": "Quenched from the melt with the learned potential PET-MAD, which also gave the vibrations, and relaxed with its cell in r²SCAN (our DFT code). The gap with vibrations is from one snapshot, so its difference from the gap at rest is noisy. A gap is at Γ. It passes over one filled level for every 20 anions, and up to as many empty ones that are spread over fewer than ten atoms. The optical permittivity is from r²SCAN in VASP.", "check_against_measurements": {"summary": "This method failed its check, against 20 barriers for holes by photoemission on MoS₂ and WS₂ of one or more layers. A change of insulator was 1.31 eV off (root mean square), where 0.5 was allowed and predicting no change gives 1.28. The values were 1.0 eV off, and the worst, one each of TiO₂ and ZnO, 2.5 eV. Three changes of channel on silica were 0.95 eV off, against 0.57. Six conduction edges by internal photoemission were from 0.4 eV too low to 1.4 eV too high. These figures are from before hydrogen was tethered to the anions in the melt. The channel's gap, which the barrier for electrons subtracts, is unchecked, as are the density, the permittivity and the bonds.", "properties": {}}, "known_limit": "Where our DFT code holds a lanthanide's 4f shell in the core, it uses pslibrary's PAW files with an added f projector. That projector was set by agreement with VASP, so a repeat in VASP isn't wholly independent.", "caveats": ["The learned potential treated Dy as Y. DFT has Dy with its 4f shell in the core, so the edges leave out any 4f levels.", "By our own rule, a cell is partly crystallised if its cations' strongest Bragg peak is over half a perfect crystal's. Glassy ones have 0.15 to 0.4 of it, and some lie between.", "The hybrid's gaps of these glasses can miss those of real films by about 2 eV either way. Silica's is 9.9 eV against a measured 8.9 (Afanas'ev and Stesmans, 2000)."], "quench_ps": 13.8, "partly_crystallised": false, "density_g_cm3": 7.466, "optical_permittivity_zz": 3.621, "gap_ev": {"r2scan": 3.779, "hse06": 4.783, "dielectric_dependent_pbe0": 5.751, "dielectric_dependent_pbe0_with_vibrations": 5.414}, "cations": {"Al": {"anions_around": 4.125, "median_bond_angstrom": 1.768}, "Dy": {"anions_around": 6.5, "median_bond_angstrom": 2.294}}, "largest_force_left_ev_angstrom": 0.216, "structure_from_learned_potential": {"lattice_angstrom": [[11.283, 0.0, 0.0], [0.0, 11.283, 0.0], [0.0, 0.0, 11.283]], "sites_fractional": [["Al", 0.6818, 0.3053, 0.2162], ["O", 0.7548, 0.5634, 0.4943], ["O", 0.6389, 0.03, 0.0021], ["Dy", 0.494, 0.2396, 0.6308], ["Dy", 0.9984, 0.363, 0.2595], ["Dy", 0.7362, 0.8629, 0.0685], ["Dy", 0.1367, 0.4399, 0.0005], ["Dy", 0.7302, 0.7713, 0.435], ["O", 0.3375, 0.8476, 0.4562], ["O", 0.7329, 0.606, 0.7552], ["O", 0.8189, 0.945, 0.5016], ["Dy", 0.7835, 0.1085, 0.6793], ["O", 0.318, 0.2302, 0.0797], ["Dy", 0.4653, 0.7909, 0.2899], ["O", 0.6477, 0.7816, 0.8965], ["Dy", 0.9828, 0.322, 0.7684], ["Dy", 0.2665, 0.8911, 0.0647], ["O", 0.7063, 0.3587, 0.3585], ["Al", 0.7097, 0.6402, 0.9086], ["Dy", 0.2681, 0.741, 0.7997], ["O", 0.3866, 0.0319, 0.978], ["O", 0.5964, 0.9171, 0.3888], ["Dy", 0.0059, 0.9964, 0.8777], ["O", 0.9081, 0.2235, 0.5823], ["Dy", 0.557, 0.4918, 0.3903], ["Al", 0.3141, 0.2463, 0.4457], ["O", 0.1432, 0.8498, 0.9061], ["O", 0.3033, 0.6153, 0.605], ["Dy", 0.7893, 0.1622, 0.0162], ["Al", 0.1966, 0.1822, 0.1634], ["Al", 0.2428, 0.7432, 0.5271], ["O", 0.6501, 0.9841, 0.7345], ["Dy", 0.7382, 0.0565, 0.3687], ["O", 0.6981, 0.15, 0.2003], ["Al", 0.0138, 0.1868, 0.4709], ["Dy", 0.5881, 0.4383, 0.8003], ["O", 0.3185, 0.4942, 0.0288], ["Dy", 0.4646, 0.6324, 0.038], ["O", 0.939, 0.4238, 0.9239], ["O", 0.9239, 0.9676, 0.7094], ["Dy", 0.9814, 0.959, 0.2204], ["O", 0.5397, 0.6746, 0.4323], ["O", 0.4309, 0.326, 0.8021], ["O", 0.066, 0.3345, 0.4396], ["O", 0.0885, 0.8755, 0.362], ["Dy", 0.5087, 0.9303, 0.8645], ["Dy", 0.7624, 0.363, 0.5468], ["O", 0.2969, 0.7435, 0.1894], ["O", 0.6834, 0.2851, 0.7178], ["O", 0.8047, 0.8838, 0.2579], ["O", 0.4769, 0.5544, 0.2243], ["O", 0.9392, 0.1449, 0.3371], ["Dy", 0.131, 0.6767, 0.2515], ["O", 0.62, 0.5281, 0.9651], ["O", 0.1792, 0.4748, 0.2707], ["Dy", 0.3112, 0.1862, 0.8807], ["Dy", 0.2069, 0.4722, 0.4603], ["O", 0.1592, 0.0331, 0.1638], ["O", 0.8872, 0.1697, 0.8462], ["O", 0.1666, 0.0863, 0.8], ["O", 0.8919, 0.732, 0.6032], ["O", 0.3938, 0.9747, 0.2246], ["O", 0.0837, 0.278, 0.1185], ["O", 0.2445, 0.2007, 0.3127], ["O", 0.4411, 0.5808, 0.7987], ["O", 0.6404, 0.1396, 0.5284], ["Dy", 0.5329, 0.9573, 0.5677], ["O", 0.9049, 0.4576, 0.6523], ["Dy", 0.3645, 0.4003, 0.1911], ["Al", 0.8682, 0.4836, 0.0479], ["O", 0.1531, 0.5915, 0.8593], ["Dy", 0.7771, 0.8329, 0.7387], ["O", 0.8249, 0.6301, 0.0116], ["Dy", 0.4936, 0.1072, 0.1258], ["O", 0.4147, 0.8447, 0.6974], ["O", 0.5545, 0.4479, 0.5946], ["O", 0.3746, 0.1106, 0.4973], ["Dy", 0.249, 0.9957, 0.3553], ["O", 0.1698, 0.336, 0.8402], ["O", 0.8033, 0.3608, 0.1265], ["Dy", 0.0111, 0.7081, 0.9611], ["O", 0.1161, 0.0733, 0.5155], ["O", 0.0496, 0.7962, 0.1246], ["O", 0.5353, 0.3052, 0.168], ["O", 0.9974, 0.5266, 0.1326], ["Dy", 0.2562, 0.015, 0.6505], ["O", 0.1707, 0.8316, 0.6365], ["O", 0.5791, 0.7748, 0.1358], ["Al", 0.8337, 0.5919, 0.628], ["O", 0.1457, 0.6549, 0.4428], ["O", 0.3888, 0.3774, 0.3934], ["Dy", 0.507, 0.6623, 0.6297], ["O", 0.9009, 0.0233, 0.0528], ["O", 0.8831, 0.8337, 0.906], ["O", 0.4203, 0.0891, 0.7337], ["Dy", 0.2959, 0.4594, 0.751], ["O", 0.3835, 0.788, 0.946], ["O", 0.2851, 0.3246, 0.586], ["Dy", 0.9995, 0.8883, 0.5436], ["O", 0.641, 0.7936, 0.6025]]}, "structure_after_r2scan": {"lattice_angstrom": [[10.886, 0.104, 0.602], [0.104, 11.269, -0.173], [0.602, -0.173, 11.597]], "sites_fractional": [["Al", 0.6683, 0.3297, 0.2134], ["O", 0.786, 0.5469, 0.5192], ["O", 0.6092, 0.0056, 0.0058], ["Dy", 0.5038, 0.2136, 0.6179], ["Dy", 0.9447, 0.4206, 0.2517], ["Dy", 0.7187, 0.8676, 0.0623], ["Dy", 0.1437, 0.4433, 0.9885], ["Dy", 0.748, 0.7174, 0.428], ["O", 0.3775, 0.8619, 0.4896], ["O", 0.7061, 0.565, 0.7546], ["O", 0.9338, 0.7808, 0.3929], ["Dy", 0.784, 0.1082, 0.695], ["O", 0.2592, 0.2902, 0.0356], ["Dy", 0.4842, 0.7947, 0.3139], ["O", 0.6406, 0.7669, 0.9031], ["Dy", 0.0176, 0.2923, 0.7419], ["Dy", 0.235, 0.904, 0.063], ["O", 0.6948, 0.3716, 0.3564], ["Al", 0.6903, 0.6207, 0.9024], ["Dy", 0.2839, 0.7305, 0.8069], ["O", 0.3617, 0.0495, 0.9877], ["O", 0.6413, 0.8791, 0.401], ["Dy", 0.0231, 0.9905, 0.8426], ["O", 0.9224, 0.2038, 0.5884], ["Dy", 0.4932, 0.4751, 0.391], ["Al", 0.2598, 0.2699, 0.4774], ["O", 0.1455, 0.8525, 0.9069], ["O", 0.3257, 0.6237, 0.6216], ["Dy", 0.8966, 0.2084, 0.0312], ["Al", 0.1671, 0.176, 0.1185], ["Al", 0.2793, 0.7461, 0.546], ["O", 0.6543, 0.9706, 0.7443], ["Dy", 0.699, 0.0523, 0.3312], ["O", 0.6985, 0.1811, 0.1688], ["Al", 0.9914, 0.1863, 0.4439], ["Dy", 0.5712, 0.41, 0.821], ["O", 0.2729, 0.5463, 0.0924], ["Dy", 0.4545, 0.6412, 0.0684], ["O", 0.9399, 0.3706, 0.9286], ["O", 0.9206, 0.9498, 0.6845], ["Dy", 0.9874, 0.9298, 0.2791], ["O", 0.5533, 0.6476, 0.4416], ["O", 0.4219, 0.2974, 0.7876], ["O", 0.965, 0.3425, 0.417], ["O", 0.1318, 0.9467, 0.4425], ["Dy", 0.499, 0.926, 0.8752], ["Dy", 0.784, 0.3524, 0.5277], ["O", 0.3108, 0.8409, 0.2286], ["O", 0.6821, 0.2875, 0.6956], ["O", 0.816, 0.9406, 0.2012], ["O", 0.3946, 0.6039, 0.2697], ["O", 0.8974, 0.0955, 0.3684], ["Dy", 0.1952, 0.673, 0.2575], ["O", 0.5999, 0.5169, 0.9784], ["O", 0.1144, 0.4971, 0.2979], ["Dy", 0.2792, 0.1751, 0.8639], ["Dy", 0.1006, 0.4863, 0.4869], ["O", 0.1414, 0.0364, 0.1942], ["O", 0.8859, 0.1483, 0.8504], ["O", 0.1434, 0.1148, 0.7374], ["O", 0.926, 0.6953, 0.6714], ["O", 0.4967, 0.0171, 0.2663], ["O", 0.0342, 0.2791, 0.1534], ["O", 0.3011, 0.1916, 0.2147], ["O", 0.4406, 0.5542, 0.8036], ["O", 0.6525, 0.1, 0.5312], ["Dy", 0.5554, 0.9218, 0.585], ["O", 0.9406, 0.4424, 0.644], ["Dy", 0.3075, 0.3918, 0.2063], ["Al", 0.8656, 0.4836, 0.0184], ["O", 0.1533, 0.595, 0.8707], ["Dy", 0.7867, 0.8229, 0.7605], ["O", 0.8342, 0.6144, 0.9509], ["Dy", 0.4971, 0.1289, 0.1228], ["O", 0.4596, 0.8019, 0.7185], ["O", 0.4931, 0.4172, 0.5796], ["O", 0.3691, 0.1586, 0.495], ["Dy", 0.2813, 0.031, 0.3238], ["O", 0.1788, 0.3435, 0.8259], ["O", 0.7893, 0.3959, 0.1252], ["Dy", 0.0146, 0.7162, 0.9815], ["O", 0.1509, 0.1729, 0.4351], ["O", 0.0818, 0.7859, 0.1436], ["O", 0.5106, 0.3578, 0.2072], ["O", 0.9841, 0.5414, 0.0953], ["Dy", 0.2475, 0.0182, 0.5973], ["O", 0.1891, 0.835, 0.6567], ["O", 0.5952, 0.7418, 0.1535], ["Al", 0.8457, 0.5679, 0.6552], ["O", 0.169, 0.6788, 0.4619], ["O", 0.3029, 0.3954, 0.3994], ["Dy", 0.5398, 0.6326, 0.6406], ["O", 0.0909, 0.1141, 0.9896], ["O", 0.8852, 0.86, 0.9261], ["O", 0.4068, 0.0553, 0.7067], ["Dy", 0.3065, 0.4485, 0.7151], ["O", 0.3776, 0.7835, 0.9663], ["O", 0.1827, 0.3541, 0.5962], ["Dy", 0.0214, 0.8238, 0.5489], ["O", 0.6907, 0.7702, 0.6028]]}, "run_times": ["r²SCAN and HSE06 on the channel in our DFT code, 2 runs (3 to 12 atoms): 8 to 30 s each on 16 vCPUs (AMD EPYC, Intel Xeon).", "melt, quench and vibrations of the glass with PET-MAD, 6 runs (100 atoms): 2,158 to 2,478 s each on 4 vCPUs (AMD EPYC).", "r²SCAN relaxation of the glass in our DFT code, 6 runs (100 atoms): 211 to 619 s each on 16 vCPUs (AMD EPYC).", "levels of the glass in our DFT code, once with HSE06 and twice with dielectric-dependent PBE0, 6 runs (100 atoms): 226 to 355 s each on 16 vCPUs (AMD EPYC, Intel Xeon).", "melt and quench of the film with PET-MAD, 16 runs (122 atoms): 1,691 to 2,180 s each on 4 vCPUs (AMD EPYC).", "relaxation of the sheet on the film with PET-MAD and D3, 16 runs (158 atoms): 403 to 738 s each on 4 vCPUs (AMD EPYC).", "r²SCAN+rVV10 relaxation of the stack in our DFT code, 15 runs (158 atoms): 76 to 154 s each on 16 vCPUs (AMD EPYC, Intel Xeon).", "r²SCAN+rVV10 relaxation of the stack in our DFT code, with no result as it stopped with an error, 2 runs: 87 to 173 s each on 16 vCPUs (AMD EPYC)."]}